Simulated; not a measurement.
{"formula": "MgZnSi", "space_group": "Pnma", "property": "orbital make-up of the electronic states", "method": {"name": "r²SCAN, with Löwdin's projections of the states", "program": "our DFT code", "known_error": "In our tests on 61 crystals, our DFT code and VASP agreed within 0.05 eV on a centre and 1 point on a share nine times in ten, but another choice of orbitals often changes a share by 10 to 60% of itself, and typically moves a centre by 0.1 eV, or by 0.3 for an early metal's d and 0.7 for a metal's p."}, "notes": ["Our DFT code projects the states on free atoms' orbitals, made orthogonal by Löwdin's method, and our own script averages over energy, so counts and shares are approximate.", "A shell's centre is the mean energy of the middle 80% of its filled states, over all its element's atoms, and its marks are the means around their 10% and 90% points. Its count includes its share of the bonds, so a formally empty shell has one too.", "In our tests against measurement (in arXiv:1505.05245 and arXiv:2007.11150), r²SCAN put the d states of Zn and Cd 1.6 to 3.2 eV too high.", "Energies are from the Fermi level, and states are counted down to −17 eV. A shell may have gaps between its marks, so its centre is a mean and needn't be a level. Weight in a distant band can pull a mark far out, and the centre too.", "Densities of states are of both spins, and are converged to about 5%, except beside narrow peaks and in dips. Those at the Fermi level are averaged over about 0.1 eV, so beside a steep edge they take in its tail."], "caution": "Some of these results are doubtful; see the notes after them.", "structure": {"cell": {"a": 6.833, "b": 4.012, "c": 7.39}, "sites": [["Mg", "4c", 0.0285, 0.25, 0.1728], ["Zn", "4c", 0.1375, 0.25, 0.5609], ["Si", "4c", 0.2606, 0.25, 0.878]], "relaxed_in": "r²SCAN", "starting_structure": "a calculated one from the Alexandria database"}, "values": {"filled_shells": {"Zn 3d": {"electrons_per_atom": 10.0, "centre_eV": -8.14, "lower_mark_eV": -8.5, "upper_mark_eV": -7.7}, "Si 3p": {"electrons_per_atom": 4.3, "centre_eV": -3.3, "lower_mark_eV": -6.8, "upper_mark_eV": -1.0}}, "states_at_the_fermi_level_per_eV_per_atom": 0.22, "mean_states_per_eV_per_atom_in_ranges_from_the_fermi_level": {"−1.5 to 0 eV": 0.25, "−0.3 to 0 eV": 0.16, "0 to 0.3 eV": 0.2, "0 to 1.5 eV": 0.27}, "shares_at_the_fermi_level_percent": {"Si 3p": 45, "Zn 3d": 2, "the rest": 53}, "states_at_the_fermi_level_per_eV_per_atom_of_its_element": {"Zn 3d": 0.012, "Si 3p": 0.29}}, "ground_state": {"method": "r²SCAN", "program": "our DFT code", "energy_above_hull_meV_per_atom": 72, "magnetic_order": "none"}, "notes_on_the_results": {"notes": ["Within 1.5 eV of the Fermi level the density of states, per eV and atom and averaged over about 0.1 eV, is highest (0.40) at −1.45 eV. Within 1.5 eV of the Fermi level it is lowest (0.15) at −0.25 eV.", "The rest of the states lies in shells that aren't named, such as most elements' outer s, or in no orbital, as between the atoms. At the Fermi level it is so large that the named shells are a poor description. Most metals' empty p shells aren't projected on, so their neighbours' counts and shares take in part of that weight."]}, "run_times": {"this_property": ["Our DFT code, r²SCAN single point with density of states (12 atoms, 225 k-points, 1,440-point k-mesh for the density of states): 22 s on 16 vCPUs (AMD EPYC)."]}}